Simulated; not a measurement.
{"material": "amorphous N₅₅Si₄₅ at 3.016 g/cm³", "nominal_atomic_percent": {"N": 55.0, "Si": 45.0}, "how_its_cells_were_made": "Learned potentials (NEPs) cooled 6 melts of about 100 atoms (starting temperature 4800 to 5700 K) at 130 to 160 K/ps, at the stated density. Of several coolings of each, the amorphous one of lowest energy was annealed by the learned potential PET-MAD. The amorphous ones were 6 from NEP89. VASP, in r²SCAN+rVV10 without spin, then relaxed each glass's atoms at 0 K. Springs hindered gas molecules from forming while it was hot. The density is an input. So fast a quench leaves far more dangling bonds than a real film has, and the composition may really crystallise or unmix.", "cells": 6, "density": {"method": "It's an input.", "g_per_cm3": 3.02}, "pressure": {"method": "The static pressure at that density, in r²SCAN+rVV10 by our DFT code.", "known_error": "It was within 1.5 GPa of VASP's in 19 films. It depends on the quench, and isn't a prediction of a deposited film's stress.", "gpa": -2.8}, "thermal_conductivity": {"method": "Calculated by the harmonic theory of Allen and Feldman, in r²SCAN+rVV10 without spin, by our plane-wave PAW DFT code. That relaxed each cell's atoms again at its volume, to 0.003 eV/Å, and found its force constants by perturbation theory, at 500 eV and the k-point (¼, ¼, ¼). They were interpolated to 4×4×4 wavevectors, with the long-ranged forces of the Born charges. Those forces are left out in cell 6, where the filled and empty levels at that k-point, which may be a defect's, lie within 0.5 eV, and the levels there are smeared by 0.05 eV. A mode's diffusivity sums its couplings to the others by the heat flux, and we gave that sum's delta function a Gaussian's standard deviation of 1.8 to 1.9 meV, which is four spacings of the lower half of the modes. The modes have Bose–Einstein statistics, and the structure is frozen at every temperature. Anharmonicity, the long free paths of sound waves, any electrons' heat and a film's interfaces are left out.", "known_error": "It failed its check, and can read far too low. For 17 films of silicon nitride, silicon and carbon at room temperature, it gave a median 0.7 of the measured value, and 0.4 to 1.0 for eight in ten. It told them apart no better than one constant does. Hydrogenated silicon came out at a third of the measured value, and a bulk diamond-like carbon at under a tenth. Three carbon films read 0.8 to 1.5 at room temperature, and 0.4 to 0.9 at 100 K.", "numerical_tests": "In tests on ten networks' cells, more k-points moved the value at 300 K by 1% or less, and the Born charges' forces by up to 3%. Twice the atoms raised silicon's by 11%. VASP's force constants, with our own sum, agreed within about 1% in one cell.", "cautions": ["Some of these results are doubtful; see the notes after them."], "at_300_k_w_per_m_k": 1.44, "its_standard_error_over_the_cells": 0.01, "by_cell_at_300_k_w_per_m_k": {"1": 1.45, "2": 1.42, "3": 1.41, "4": 1.49, "5": 1.46, "6": 1.42}, "thermal_diffusivity_at_300_k_mm2_per_s": 0.69, "by_temperature_w_per_m_k": {"100 K": 0.518, "150 K": 0.851, "200 K": 1.11, "250 K": 1.3, "300 K": 1.44, "400 K": 1.63, "500 K": 1.74, "600 K": 1.81}, "notes_on_the_results": {"cautions": ["In cell 2, the Bragg reflections are near or over our limit for a glass, so there may be some crystalline order.", "In cell 5, halving or doubling the Gaussian changes the value at 300 K by 10%.", "In every cell, halving or doubling the Gaussian changes the value at 100 K by 17 to 24%."]}}, "minimum_thermal_conductivity": {"method": "Cahill and Pohl's formula, for comparison, with the speeds of sound from Voigt's averages of VASP's r²SCAN+rVV10 elastic constants. For those a learned potential proposed how the ions follow a strain.", "known_error": "For 17 films, the value at 300 K was a median 0.75 of the measured one, and 0.55 to 1.5 for eight in ten. It told them apart no better than one constant does.", "longitudinal_and_transverse_speeds_km_per_s": [10.1, 5.9], "at_300_k_w_per_m_k": 1.6, "at_high_temperature_w_per_m_k": 2.4}, "thermodynamics": {"method": "Our harmonic sums over the same r²SCAN+rVV10 modes of our DFT code, at constant volume.", "known_error": "They weren't checked against measurements. They leave out anharmonicity, expansion, the glass transition and the configurational entropy.", "heat_capacity_j_per_g_k": {"100 K": 0.157, "150 K": 0.311, "200 K": 0.457, "250 K": 0.585, "300 K": 0.693, "400 K": 0.853, "500 K": 0.957, "600 K": 1.03}, "vibrational_entropy_at_300_k_j_per_k_and_mole_of_atoms": 10.2, "zero_point_energy_mev_per_atom": 108.0}, "vibrations": {"method": "Our sums over the same harmonic r²SCAN+rVV10 modes and Allen–Feldman diffusivities of our DFT code, with the cells pooled. A participation ratio is 1 where all atoms share a mode's energy equally.", "known_error": "They weren't checked against measurements. In four cells of various glasses, VASP's wavenumbers agreed within about 5 cm⁻¹ (root mean square). So small a cell describes the lowest band poorly, and overstates a localised mode's participation ratio.", "columns": ["per cent of the modes", "their mean diffusivity in mm²/s", "per cent of the conductivity at 300 K", "their mean participation ratio at Γ", "per cent of the infrared intensity at Γ, by the Born charges of cells 1, 2, 3, 4 and 5"], "by_wavenumber_per_cm": {"0 to 100": [0.7, 3.937, 6.9, 0.04, 0.0], "100 to 200": [6.2, 1.232, 18.8, 0.44, 0.7], "200 to 300": [11.9, 0.842, 22.8, 0.51, 1.2], "300 to 400": [14.4, 0.746, 21.9, 0.5, 2.8], "400 to 500": [12.5, 0.601, 13.3, 0.48, 6.6], "500 to 600": [9.0, 0.523, 7.0, 0.45, 5.6], "600 to 700": [9.5, 0.362, 4.2, 0.38, 7.4], "700 to 800": [8.5, 0.176, 1.4, 0.23, 21.2], "800 to 900": [10.6, 0.212, 1.7, 0.26, 30.5], "900 to 1000": [9.4, 0.238, 1.3, 0.24, 15.9], "1000 to 1100": [5.4, 0.23, 0.6, 0.17, 5.1], "1100 to 1200": [1.2, 0.106, 0.0, 0.04, 2.2], "1200 to 1300": [0.4, 0.046, 0.0, 0.02, 0.9]}}, "dielectric_response": {"method": "Perturbation theory in r²SCAN+rVV10 by our DFT code, on a shifted 2×2×2 mesh, with the ions' part from the harmonic modes at Γ. One soft mode can dominate that part in a cell, so these are medians over cells 1, 2, 3, 4 and 5.", "known_error": "These weren't checked against measurements, and defect levels in a quenched cell's gap can inflate them. In 16 cells the electronic constant was a median 7% above that of a method in VASP, and the static one 11%.", "electronic_dielectric_constant": 5.01, "static_dielectric_constant": 9.96, "mean_born_charges_e": {"N": -2.59, "Si": 3.16}}, "run_times": ["r²SCAN+rVV10 relaxation, perturbation theory with a field and Allen–Feldman sums in our DFT code, 5 runs (98 to 102 atoms): 570 to 639 s each on 16 vCPUs (AMD EPYC).", "r²SCAN+rVV10 relaxation, perturbation theory and Allen–Feldman sums in our DFT code (102 atoms): 527 s on 16 vCPUs (AMD EPYC)."]}